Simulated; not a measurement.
{"series": "Permittivity and gap: rutile TiO₂ with n times 1 V for Ti and 1 N for O, in the lowest arrangement found, stress-free", "what_changes": "the share", "about": "These values are gathered from the members' own records, and the series may have further members that aren't given here. A pair of members is compared in the methods that have both. The methods disagree on it if two put it in opposite orders, each by more than any stated margin, and it's otherwise too close to tell if one is within that margin. Signs are counted likewise. A percentage is null where the mean size is within the margin. Agreement between methods doesn't show that they're right.", "quantities": [{"quantity": "1000 over the mean static permittivity", "methods_and_checks": [{"for": ["n = 0"], "about": "DFT in VASP at 0 K, in small ordered cells, from structures that the learned potential PET-MAD proposed. Each functional has its own relaxations. A ferroelectric cell's permittivity is that of one frozen domain. So a dopant or strain that makes it more polar can lower it here, and yet raise it at room temperature, by bringing the Curie point nearer. No such permittivity has a check against measurements. Of the checks against measurements that bear on such cells, r²SCAN+rVV10 passed 1 and missed 2, as the members' records say. Undoped rutile TiO₂ is much too soft here. Its permittivity in r²SCAN+rVV10 is about 270 along a and 440 along c, against a measured 90 and 167 at room temperature, and 115 and 251 at 4 K (Samara and Peercy). So it probably turns polar too readily with strain or dopants. In PBEsol even the stress-free crystal distorts, by its vibration at (½, ½, ¼), which the real one doesn't."}, {"for": ["n = 1 in 16 formula units, Ti₁₅VO₃₁N", "n = 1 in 8 formula units, Ti₇VO₁₅N", "n = 2 in 8 formula units, Ti₆V₂O₁₄N₂"], "about": "DFT in VASP at 0 K, in small ordered cells, from structures that the learned potential PET-MAD proposed. Each functional has its own relaxations. A ferroelectric cell's permittivity is that of one frozen domain. So a dopant or strain that makes it more polar can lower it here, and yet raise it at room temperature, by bringing the Curie point nearer. No such permittivity has a check against measurements. Of the checks against measurements that bear on such cells, r²SCAN+rVV10 passed 1 and missed 3, as the members' records say. It missed the check of changes with doping and alloying. A doped cell is one arrangement in one shape of cell, either of which can decide the sign of a change. Undoped rutile TiO₂ is much too soft here. Its permittivity in r²SCAN+rVV10 is about 270 along a and 440 along c, against a measured 90 and 167 at room temperature, and 115 and 251 at 4 K (Samara and Peercy). So it probably turns polar too readily with strain or dopants. In PBEsol even the stress-free crystal distorts, by its vibration at (½, ½, ¼), which the real one doesn't."}], "members": [{"member": "n = 0", "note": "Its own record lists a doubt.", "r²SCAN+rVV10": 3.1, "PBEsol": 2.1, "LDA": 4.1}, {"member": "n = 1 in 16 formula units, Ti₁₅VO₃₁N", "note": "By formal charges, its ions' shifts give a polarisation in µC/cm² of 11.9 in r²SCAN+rVV10, 17.6 in PBEsol and 11.5 in the LDA. Its own record lists a doubt.", "r²SCAN+rVV10": 4.1, "PBEsol": 4.3, "LDA": 5.4}, {"member": "n = 1 in 8 formula units, Ti₇VO₁₅N", "note": "By formal charges, its ions' shifts give a polarisation in µC/cm² of 17.8 in r²SCAN+rVV10, 22.2 in PBEsol and 18.6 in the LDA. Its own record lists a doubt.", "r²SCAN+rVV10": 7.2, "PBEsol": 6.1, "LDA": 7.4}, {"member": "n = 2 in 8 formula units, Ti₆V₂O₁₄N₂", "note": "As the cell repeats, its added V atoms form endless rows of sites under 4.7 Å apart. By formal charges, its ions' shifts give a polarisation in µC/cm² of 36 in r²SCAN+rVV10, 40.1 in PBEsol and 35.9 in the LDA. Its own record lists a doubt.", "r²SCAN+rVV10": 11.4, "PBEsol": 13.2, "LDA": 12.6}], "agreement": {"margin": 0.4, "all methods": {"on_each_member's_sign": {"agree": 4, "disagree": 0}, "on_each_pair's_order": {"agree": 6, "disagree": 0}}, "PBEsol against r²SCAN+rVV10": {"on_each_member's_sign": {"agree": 4, "disagree": 0}, "on_each_pair's_order": {"agree": 6, "disagree": 0}, "mean_difference": -0.025, "mean_absolute_difference_as_percent_of_the_mean_size": 15.9, "mean_absolute_difference_in_changes_between_members_as_percent_of_their_mean_size": 35.4}, "LDA against r²SCAN+rVV10": {"on_each_member's_sign": {"agree": 4, "disagree": 0}, "on_each_pair's_order": {"agree": 6, "disagree": 0}, "mean_difference": 0.925, "mean_absolute_difference_as_percent_of_the_mean_size": 14.3, "mean_absolute_difference_in_changes_between_members_as_percent_of_their_mean_size": 12.5}}}, {"quantity": "the permittivity between fields of ±1 MV/cm along the most polarisable axis", "methods_and_checks": [{"for": ["n = 0"], "about": "DFT in VASP at 0 K, in small ordered cells, from structures that the learned potential PET-MAD proposed. Each functional has its own relaxations. Of the checks against measurements that bear on such cells, r²SCAN+rVV10 passed none and missed 1, as the members' records say."}, {"for": ["n = 1 in 16 formula units, Ti₁₅VO₃₁N", "n = 1 in 8 formula units, Ti₇VO₁₅N", "n = 2 in 8 formula units, Ti₆V₂O₁₄N₂"], "about": "DFT in VASP at 0 K, in small ordered cells, from structures that the learned potential PET-MAD proposed. Each functional has its own relaxations. Of the checks against measurements that bear on such cells, r²SCAN+rVV10 passed none and missed 1, as the members' records say. A doped cell is one arrangement in one shape of cell, either of which can decide the sign of a change."}], "members": [{"member": "n = 0", "note": "Its own record lists a doubt.", "r²SCAN+rVV10": 304.0, "PBEsol": 415.0, "LDA": 272.0}, {"member": "n = 1 in 16 formula units, Ti₁₅VO₃₁N", "note": "The field switches it in PBEsol. Its own record lists a doubt.", "r²SCAN+rVV10": 249.0, "PBEsol": 326.0, "LDA": 223.0}, {"member": "n = 1 in 8 formula units, Ti₇VO₁₅N", "note": "Its own record lists a doubt.", "r²SCAN+rVV10": 182.0, "PBEsol": 233.0, "LDA": 182.0}, {"member": "n = 2 in 8 formula units, Ti₆V₂O₁₄N₂", "note": "As the cell repeats, its added V atoms form endless rows of sites under 4.7 Å apart. Its own record lists a doubt.", "r²SCAN+rVV10": 113.0, "PBEsol": 83.8, "LDA": 97.5}], "agreement": {"margin": 8.2, "all methods": {"on_each_member's_sign": {"agree": 4, "disagree": 0}, "on_each_pair's_order": {"agree": 6, "disagree": 0}}, "PBEsol against r²SCAN+rVV10": {"on_each_member's_sign": {"agree": 4, "disagree": 0}, "on_each_pair's_order": {"agree": 6, "disagree": 0}, "mean_difference": 52.5, "mean_absolute_difference_as_percent_of_the_mean_size": 31.6, "mean_absolute_difference_in_changes_between_members_as_percent_of_their_mean_size": 69.8}, "LDA against r²SCAN+rVV10": {"on_each_member's_sign": {"agree": 4, "disagree": 0}, "on_each_pair's_order": {"agree": 6, "disagree": 0}, "mean_difference": -18.4, "mean_absolute_difference_as_percent_of_the_mean_size": 8.7, "mean_absolute_difference_in_changes_between_members_as_percent_of_their_mean_size": 16.6}}}, {"quantity": "the gap, in eV", "methods_and_checks": [{"for": ["n = 0"], "about": "DFT in VASP at 0 K, in small ordered cells, from structures that the learned potential PET-MAD proposed. Each functional has its own relaxations, but for the hybrids and any G₀W₀, which are on the r²SCAN+rVV10 structures. Of the checks against measurements that bear on such cells, HSE06 passed 1 and missed none, as the members' records say."}, {"for": ["n = 1 in 16 formula units, Ti₁₅VO₃₁N", "n = 1 in 8 formula units, Ti₇VO₁₅N", "n = 2 in 8 formula units, Ti₆V₂O₁₄N₂"], "about": "DFT in VASP at 0 K, in small ordered cells, from structures that the learned potential PET-MAD proposed. Each functional has its own relaxations, but for the hybrids and any G₀W₀, which are on the r²SCAN+rVV10 structures. Of the checks against measurements that bear on such cells, HSE06 passed 1 and missed none, as the members' records say. A doped cell is one arrangement in one shape of cell, either of which can decide the sign of a change."}], "members": [{"member": "n = 0", "note": "Its own record lists a doubt.", "r²SCAN+rVV10": 2.21, "PBEsol": 1.87, "LDA": 1.84, "HSE06": 3.4, "dielectric-dependent hybrid": 3.0, "G₀W₀": 3.56}, {"member": "n = 1 in 16 formula units, Ti₁₅VO₃₁N", "note": "Its own record lists a doubt.", "r²SCAN+rVV10": 1.96, "PBEsol": 1.68, "LDA": 1.6, "HSE06": 3.18, "dielectric-dependent hybrid": 2.77}, {"member": "n = 1 in 8 formula units, Ti₇VO₁₅N", "note": "Its own record lists a doubt.", "r²SCAN+rVV10": 1.93, "PBEsol": 1.63, "LDA": 1.58, "HSE06": 3.13, "dielectric-dependent hybrid": 2.73}, {"member": "n = 2 in 8 formula units, Ti₆V₂O₁₄N₂", "note": "As the cell repeats, its added V atoms form endless rows of sites under 4.7 Å apart. Its own record lists a doubt.", "r²SCAN+rVV10": 1.64, "PBEsol": 1.38, "LDA": 1.31, "HSE06": 2.78, "dielectric-dependent hybrid": 2.38}], "agreement": {"margin": 0.02, "all methods": {"on_each_member's_sign": {"agree": 4, "disagree": 0}, "on_each_pair's_order": {"agree": 5, "disagree": 0, "too_close_to_tell": 1}}, "PBEsol against r²SCAN+rVV10": {"on_each_member's_sign": {"agree": 4, "disagree": 0}, "on_each_pair's_order": {"agree": 6, "disagree": 0}, "mean_difference": -0.295, "mean_absolute_difference_as_percent_of_the_mean_size": 15.2, "mean_absolute_difference_in_changes_between_members_as_percent_of_their_mean_size": 14.9}, "LDA against r²SCAN+rVV10": {"on_each_member's_sign": {"agree": 4, "disagree": 0}, "on_each_pair's_order": {"agree": 5, "disagree": 0, "too_close_to_tell": 1}, "mean_difference": -0.352, "mean_absolute_difference_as_percent_of_the_mean_size": 18.2, "mean_absolute_difference_in_changes_between_members_as_percent_of_their_mean_size": 7.5}, "HSE06 against r²SCAN+rVV10": {"on_each_member's_sign": {"agree": 4, "disagree": 0}, "on_each_pair's_order": {"agree": 6, "disagree": 0}, "mean_difference": 1.19, "mean_absolute_difference_as_percent_of_the_mean_size": 61.4, "mean_absolute_difference_in_changes_between_members_as_percent_of_their_mean_size": 14.4}, "dielectric-dependent hybrid against r²SCAN+rVV10": {"on_each_member's_sign": {"agree": 4, "disagree": 0}, "on_each_pair's_order": {"agree": 6, "disagree": 0}, "mean_difference": 0.785, "mean_absolute_difference_as_percent_of_the_mean_size": 40.6, "mean_absolute_difference_in_changes_between_members_as_percent_of_their_mean_size": 12.6}}}]}